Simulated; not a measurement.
{"formula": "CrCoAs2", "space_group": "P-3m1", "property": "Bader charges", "method": {"name": "r²SCAN, with Bader's analysis of the density", "program": "our DFT code", "known_error": "In our tests on over 100 crystals, our DFT code's and VASP's mean charges of an element differed by 0.01 e in the median, and by about 0.3 e at most, in perchlorates, where our DFT code's match a calculation with all the electrons."}, "notes": ["A Bader charge is not an oxidation state: in a salt it's usually smaller, and in an alloy it also counts how the atoms share the space.", "Our own script averages the atoms' charges, and gives any maximum of the density on a bond between two like atoms of a non-metal or metalloid to those atoms.", "Electrons between the atoms, as in an electride, count as an atom's unless the density has a maximum there.", "The remaining notes are on the crystal's structure and ground state.", "r²SCAN puts the magnetic metals Cr, Fe and Co too low in energy beside many of their compounds, so one that has been made can seem unstable, most of all where that element is among its competing phases.", "r²SCAN can give a metal moments that are too large, or that the real one lacks, and can choose the wrong order."], "structure": {"cell": {"a": 3.652, "c": 5.22}, "sites": [["Cr", "1a", 0, 0, 0], ["Co", "1b", 0, 0, 0.5], ["As", "2d", "1/3", "2/3", 0.2765]], "relaxed_in": "r²SCAN", "starting_structure": "a calculated one from the Open Quantum Materials Database"}, "values": {"mean_charges_e": {"Cr": 0.96, "Co": 0.16, "As": -0.56}, "mean_basin_volumes_Å3": {"Cr": 10.9, "Co": 11.0, "As": 19.2}}, "ground_state": {"method": "r²SCAN", "program": "our DFT code", "energy_above_hull_meV_per_atom": 14, "magnetic_order": "ferromagnetic"}, "notes_on_the_results": {"notes": ["The remaining notes are on the crystal's structure and ground state.", "The crystal's relaxation began in space group P2_1/m with 8 atoms in the primitive cell, and ended within 0.03 Å of the higher symmetry of space group P-3m1."]}, "run_times": {"this_property": ["Our DFT code, r²SCAN single point with Bader charges (8 atoms, 700 k-points, spin-polarised): 70 s on 16 vCPUs (Intel Xeon)."]}}